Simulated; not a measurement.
{"formula": "SrPH", "space_group": "P2_1/m", "property": "spin–orbit splittings at the band edges", "method": {"name": "r²SCAN with spin–orbit coupling", "program": "dft", "known_error": "In our tests on 11 semiconductors with no atom heavier than tellurium, r²SCAN's split-off energies were typically 5% under the measured ones (in Carrier and Wei, arXiv:cond-mat/0403409), while its gaps are usually too narrow, and its spin splittings have had only one test against measurement (Sakano et al., arXiv:1205.3005)."}, "notes": ["The bands, and so the gap, were made self-consistent with spin–orbit coupling, with no atom moved.", "The crystal has an inversion, which with time reversal keeps every level twofold, so no band's spins are split.", "Coordinates of k are in the reciprocal axes of the conventional cell."], "values": {"r²SCAN_gap_without_the_coupling_eV": 1.06, "r²SCAN_gap_with_the_coupling_eV": 1.04, "valence_top_at": "Γ", "conduction_bottom_at": "near k = (0.5, 0.44, 0)", "valence_spin_splitting_meV": 0, "valence_spin_splitting_coefficient_α_eV_Å": 0, "conduction_spin_splitting_meV": 0, "conduction_spin_splitting_coefficient_α_eV_Å": 0}, "structure": {"cell": {"a": 4.287, "b": 4.669, "c": 6.334, "beta": 97.01}, "sites": [["Sr", "2e", 0.2491, 0.25, 0.2489], ["P", "2e", 0.2579, 0.25, 0.7551], ["H", "2e", 0.9689, 0.25, 0.6131]], "relaxed_in": "r²SCAN", "starting_structure": "a calculated one from the Alexandria database"}, "ground_state": {"method": "r²SCAN", "program": "dft", "energy_above_hull_meV_per_atom": 0, "magnetic_order": "none"}, "notes_on_the_results": {"notes": ["Without the coupling, neither edge is a threefold level that lies clear of the other bands, so no split-off energy is given.", "The remaining notes are on the crystal's structure and ground state.", "At its size, the gap in r²SCAN is typically 20 to 40% too narrow, by our tests, and can be under half the real one."]}, "run_times": {"this_property": ["r²SCAN+SOC single point with band energies (6 atoms, 72 k-points, with a search for the band edges over many further k-points): 5 s on 16 vCPUs (Intel Xeon)."]}}